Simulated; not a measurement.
{"formula": "Zr5VRu4", "space_group": "P4/mmm", "property": "magnetocrystalline anisotropy and orbital moments", "method": {"name": "r²SCAN with spin–orbit coupling, in the projected form, by second variation, summed by tetrahedra", "program": "dft", "known_error": "On 20 ferromagnetic metals in our tests, given their measured structures and orders, it had the measured easy direction for 16 and the anisotropy constant within a factor of two for 10, but another order can reverse its sign. r²SCAN has no unique form for spins that can tilt. On 60 random magnets with small cells, in the DFT code but with smearing, older PAW data and coarser k-meshes, the spin–orbit part in its multicollinear form, which we trust less, differed from the projected form's by a median of 21%, and had the other sign for 6. In the projected form, second variation came within 10% of self-consistent runs for 56 of the 58 of those that had both."}, "notes": ["In the calculated order, spins are opposed in all of the V–V pairs at 3.28 Å and in none at 4.64 Å. The real crystal's pattern can be another.", "The anisotropy is for 0 K, and includes the dipolar energy. We haven't tested the orbital moments against measurements.", "The remaining notes are on the crystal's structure and ground state.", "r²SCAN can give a metal moments that are too large, or that the real one lacks, and can choose the wrong order."], "values": {"anisotropy_constant_MJ_per_m3": 0.079, "anisotropy_energy_meV_per_magnetic_atom": 0.088, "easy_axis": "c", "direction_is_clear_of_the_k_point_error": true, "orbital_moments_μB": {"spins along c": {"V": -0.039}, "spins along a": {"V": -0.04}}}, "structure": {"cell": {"a": 3.278, "c": 16.468}, "sites": [["Zr", "1a", 0, 0, 0], ["Zr", "2g", 0, 0, 0.1971], ["Zr", "2g", 0, 0, 0.3938], ["V", "1d", 0.5, 0.5, 0.5], ["Ru", "2h", 0.5, 0.5, 0.0989], ["Ru", "2h", 0.5, 0.5, 0.2964]], "relaxed_in": "r²SCAN", "starting_structure": "a calculated one from the Alexandria database"}, "ground_state": {"method": "r²SCAN", "program": "dft", "energy_above_hull_meV_per_atom": 0, "magnetic_order": "antiferromagnetic"}, "notes_on_the_results": {"notes": ["Spin–orbit coupling is added to the collinear state by second variation. In r²SCAN the spin moments within atomic spheres are V ±2.40 μB.", "The easy axis is c. Spins at right angles to it, along a, cost 0.088 meV per magnetic atom more, so K = 0.079 MJ/m³, to within about 0.002 from the k-points and how they are summed.", "In meV per magnetic atom, the energy along a less that along c is made of +0.064 from spin–orbit coupling in second variation with smearing, −0.002 from removing the smearing and +0.025 from the dipolar fields between the atoms (without a sample's shape). Half the change in each element's spin–orbit energy is Zr +0.046, V −0.005, Ru +0.021. That splits what two elements cause together equally between them, and would add up to the first part if second order were exact.", "Orbital moments are means over a site's atoms, projected on orthogonalised (Löwdin) atomic orbitals, in second variation, and positive where parallel to the atom's spin.", "The dipolar part is summed over the spin density of the run without spin–orbit coupling. It leaves out each atom's field on itself, taking an atom to be all the points that lie nearest to it.", "In its projected form, r²SCAN sees the spin density only along the direction that is being tested, so a tilt of the spins away from that direction has no exchange field.", "The finest k-mesh has 1,024 points. The directions' energies are summed on it by tetrahedra, which have no smearing but converge more slowly with the k-mesh. The density, the spin and orbital moments and the elements' shares have a Gaussian smearing of 0.1 eV. The PAW data and the cutoff, of 495 eV, are the defaults of the DFT code."]}, "run_times": {"this_property": ["r²SCAN single point (20 atoms, 128 k-points, spin-polarised): 30 s on 8 vCPUs (Intel Xeon).", "NumPy and SciPy, dipolar sum over the spin density: 11 s on 8 vCPUs (Intel Xeon).", "r²SCAN single point with force-theorem magnetic anisotropy, continued from the converged state, 2 runs (20 atoms, 128 k-points, spin-polarised): 97 s and 5.1 min (1,024-point k-mesh for the non-self-consistent bands) on 8 vCPUs (Intel Xeon).", "Together these used 59 vCPU-minutes."]}}